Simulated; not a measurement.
{"formula": "LaRuSn", "space_group": "Pnma", "property": "optical response and colour of a metal", "method": {"name": "r²SCAN", "program": "dft", "known_error": "In our tests on 21 metals, its reflectance near 633 nm missed the measured one by 4 percentage points in the median, but by 19 to 28 in copper, TiN and AuAl₂, and in an earlier test by 38 in VN."}, "notes": ["The spectrum is that of independent particles, without local fields or spin–orbit coupling. The free electrons' damping isn't calculated, but taken as 0.1 eV. The transitions between bands are smeared by 0.1 eV, and their lifetimes, which would smooth peaks and dips, are left out.", "A reflectance is a flat surface's at normal incidence, and the colour is that of its mirror reflection in daylight. They and ε are means over polarisations. The film is free-standing and has that mean ε, and the sunlight is AM1.5G. The sphere is far smaller than the wavelength, and a value for a range is a mean over photon energy.", "r²SCAN misplaces the f levels of La, so the transitions from or to them are unreliable.", "The lowest plasmon is taken as the first energy at which ε₁ rises through zero with an ε₂ under 2, or under 5 if that zero is sharp. The strongest peak of energy loss can lie far higher. Over 8 eV ε₁ often grazes zero, so the plasmon can be many eV wide, and another zero could have counted. Its energy hasn't been tested against measurement."], "values": {"unscreened_plasma_energy_of_free_electrons_eV": 2.64, "least_unscreened_plasma_energy_over_polarisations_eV": 2.27, "polarisation_of_plasmon_and_onset": "along c", "lowest_plasmon_eV": 14.12, "interband_onset_eV": null, "reflectance_percent": {"450 nm": 50, "550 nm": 47, "633 nm": 47, "650 nm": 47}, "permittivity_at_633_nm": {"ε1": 6.3, "ε2": 18}, "interband_ε2": {"0.5 eV": 36, "0.75 eV": 25, "1 eV": 23, "1.25 eV": 26, "1.5 eV": 25, "2 eV": 18, "3 eV": 14, "5 eV": 9.6}, "colour_CIELAB": {"L*": 75, "a*": -1, "b*": -2, "C*": 2}, "sunlight_absorbed_by_an_opaque_piece_percent": 48, "daylight_through_a_10_nm_film_percent": 24, "width_of_hyperbolic_range_eV": 0.0, "absorption_of_a_small_sphere_in_water_um2_per_um3": {"400 to 700 nm": 13, "700 to 1350 nm": 4.7}, "mean_interband_ε2_from_800_to_2500_nm": 26}, "structure": {"cell": {"a": 7.783, "b": 4.951, "c": 7.265}, "sites": [["La", "4c", 0.0392, 0.25, 0.1877], ["Ru", "4c", 0.3513, 0.25, 0.9481], ["Sn", "4c", 0.1902, 0.25, 0.6181]], "relaxed_in": "r²SCAN", "starting_structure": "a guess, made by putting other elements into another crystal's structure, and relaxing or resizing it with learned potentials"}, "ground_state": {"method": "r²SCAN", "program": "dft", "energy_above_hull_meV_per_atom": 42, "magnetic_order": "none"}, "notes_on_the_results": {"notes": ["The free electrons' plasma energy is 2.64 eV (2.4 along a, 2.3 along b and 3.2 along c). The plasmon is given for light polarised along c, where the crystal conducts best. That polarisation's ε₁ first rises through zero at 0.98 eV, but with an ε₂ of 28 that is too damped to count as a plasmon. The lowest zero that is sharp, or has little loss, is the plasmon at 14.12 eV.", "For light polarised along c, the ε₂ of the transitions between bands is already over 1 at 0.3 eV, the lowest energy that is looked at, so no onset is given. A clear window, in which it stays under 1 just above the plasmon, is looked for only where the plasmon lies under 5 eV.", "At 633 nm, depending on the polarisation, it reflects 44% along a, 52% along b and 45% along c, a contrast of 8 points.", "The absorption of a small sphere of it in water has no strong, clear peak between 0.5 and 5 eV, but rises to 54 μm² per μm³ by 5 eV. The sphere's plasmon needs ε₁ near −3.5 and a small ε₂.", "From 0.45 eV to 0.97 eV, ε₁ is negative for one polarisation and positive for another, and that is the widest of several such stretches. But to count as hyperbolic it has to be larger in size than ε₂ in both, and no such range is 0.05 eV wide. Within that stretch it comes nearest at 0.62 eV, where ε is 8.3 + 28i along a, 8.1 + 21i along b and −18 + 49i along c.", "The remaining notes are on the crystal's structure and ground state.", "The crystal lies 42 meV per atom above another structure of this formula, one built by analogy with a form of CeRuSn, in space group C2/m."]}, "run_times": {"this_property": ["r²SCAN single point with independent-particle optics (12 atoms, 224 k-points, 112-point k-mesh for the optics, 231 bands, k·p interpolation between the k-points): 3.9 min on 4 vCPUs (AMD EPYC)."]}}